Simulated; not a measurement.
{"formula": "C11H10N2O5", "space_group": "P-1", "property": "effective masses", "method": {"name": "r²SCAN+rVV10 without spin–orbit coupling or phonons, as the bare bands' conductivity masses, averaged over each edge's carriers at 300 K", "program": "The DFT code and BoltzTraP2 26.3.1"}, "notes": ["A carrier's mass is the harmonic mean over directions.", "The distance to the next band is the least at one k-point, among the states within 0.1 eV of the edge.", "A density-of-states mass gives the effective density of states at 300 K, and can lie under the conductivity mass where a band isn't parabolic.", "Values are capped at 50 mₑ. A heavier mass is only rough, and the interpolation's noise can make it far too light.", "Coordinates of k are in the reciprocal axes of the conventional cell.", "The remaining notes are on the crystal's structure and ground state.", "In a crystal of molecules, the gap in r²SCAN+rVV10 was typically 35 to 45% narrower than by G₀W₀ in our tests."], "caution": "Some of these results are doubtful; see the notes after them.", "values": {"electron_mass_mₑ": 5.2, "electron_masses_by_direction_mₑ": {"at 16° from a": 2.2, "at 16° from the normal to the ac plane": 12, "at 5° from the normal to the ab plane": 27}, "electron_density_of_states_mass_mₑ": 7.1, "effective_density_of_conduction_states_at_300_K_per_cm3": 4.7e+20, "conduction_bottom_at": "near k = (0.08, −0.19, 0.09)", "distance_to_the_next_conduction_band_eV": 0.11, "hole_mass_mₑ": 44, "hole_masses_by_direction_mₑ": {"at 7° from a": 22, "at 16° from [1−1−1]": "over 50", "at 14° from [01−1]": "over 50"}, "hole_density_of_states_mass_mₑ": 18, "effective_density_of_valence_states_at_300_K_per_cm3": 1.9e+21, "valence_top_at": "zone-boundary point k = (0.5, 0, 0)", "distance_to_the_next_valence_band_eV": 0.0}, "structure": {"cell": {"a": 7.165, "b": 7.386, "c": 10.657, "alpha": 88.35, "beta": 73.03, "gamma": 74.08}, "sites": [["C", "2i", 0.01, 0.133, 0.3374], ["C", "2i", 0.0078, 0.3521, 0.6501], ["C", "2i", 0.0726, 0.2032, 0.4322], ["C", "2i", 0.0724, 0.5211, 0.1346], ["C", "2i", 0.0707, 0.7036, 0.4532], ["C", "2i", 0.1966, 0.8429, 0.6402], ["C", "2i", 0.2782, 0.6746, 0.4349], ["C", "2i", 0.3424, 0.7462, 0.5288], ["C", "2i", 0.354, 0.2075, 0.0335], ["C", "2i", 0.3657, 0.4459, 0.9226], ["C", "2i", 0.4984, 0.2419, 0.9012], ["H", "2i", 0.0099, 0.6533, 0.0937], ["H", "2i", 0.0441, 0.5518, 0.8268], ["H", "2i", 0.118, 0.0565, 0.2492], ["H", "2i", 0.2326, 0.1828, 0.4195], ["H", "2i", 0.2636, 0.1132, 0.0256], ["H", "2i", 0.3891, 0.5978, 0.3472], ["H", "2i", 0.3463, 0.7733, 0.0982], ["H", "2i", 0.4233, 0.1733, 0.1128], ["H", "2i", 0.502, 0.7299, 0.5141], ["H", "2i", 0.4953, 0.1671, 0.8156], ["O", "2i", 0.1412, 0.5662, 0.2427], ["O", "2i", 0.1318, 0.006, 0.8371], ["O", "2i", 0.1871, 0.3215, 0.6401], ["O", "2i", 0.3589, 0.5899, 0.8644], ["O", "2i", 0.4411, 0.9228, 0.7096], ["N", "2i", 0.2411, 0.4078, 0.0389], ["N", "2i", 0.2612, 0.9292, 0.7362]], "relaxed_in": "r²SCAN+rVV10", "starting_structure": "a measured one from the Crystallography Open Database"}, "ground_state": {"method": "r²SCAN+rVV10", "program": "dft", "energy_above_hull_meV_per_atom": 362, "magnetic_order": "none"}, "notes_on_the_results": {"notes": ["Holes, whose edge lies at the zone-boundary point k = (0.5, 0, 0): 21.7 mₑ at 7° from a, 77 at 16° from [1−1−1] and 110 at 14° from [01−1], with a harmonic mean of 43.9. Their density-of-states mass, with all bands and valleys, is 17.9 mₑ. At the edge's own wavevector, the next band lies 0.03 eV lower. Among the states within 0.1 eV of the edge, that vertical distance falls to zero.", "HSE06 puts the conduction bottom at Γ, so the electrons' masses may differ from these.", "The remaining notes are on the crystal's structure and ground state.", "Its volume ends 6% smaller than in the measured structure from which it began. The calculation leaves out thermal and zero-point expansion."], "on_the_method": {"known_error": "We have no test on crystals of molecules or on bands as narrow as its electrons' and holes', whose masses depend strongly on the functional, and whose real carriers often hop as small polarons."}}, "run_times": {"this_property": ["r²SCAN+rVV10 single point with band energies, 5 runs (56 atoms, 18 k-points): from 17 s (bands at 1 k-point) to 63 s (bands at 320 k-points) on 16 vCPUs (Intel Xeon), summing to 3.2 min.", "BoltzTraP2, band interpolation and Boltzmann transport (56 atoms, 6 bands, 326 irreducible k-points): 2 s on 4 vCPUs (Intel Xeon).", "Together these used 52 vCPU-minutes."]}}